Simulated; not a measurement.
{"formula": "Na8OBr3Cl3", "space_group": "R-3m", "property": "Bader charges", "method": {"name": "r²SCAN+rVV10, with Bader's analysis of the density", "program": "our DFT code", "known_error": "In our tests on over 100 crystals, our DFT code's and VASP's mean charges of an element differed by 0.01 e in the median, and by about 0.3 e at most, in perchlorates, where our DFT code's match a calculation with all the electrons."}, "notes": ["A Bader charge is not an oxidation state: in a salt it's usually smaller, and in an alloy it also counts how the atoms share the space.", "Our own script averages the atoms' charges, and gives any maximum of the density on a bond between two like atoms of a non-metal or metalloid to those atoms.", "The remaining notes are on the crystal's structure and ground state.", "The gap in r²SCAN+rVV10 is typically 20 to 30% too narrow, by our tests."], "structure": {"cell": {"a": 7.945, "c": 19.981}, "sites": [["Na", "6c", 0, 0, 0.2552], ["Na", "18h", 0.1358, 0.8642, 0.0645], ["O", "3a", 0, 0, 0], ["Br", "9d", 0.5, 0, 0.5], ["Cl", "9e", 0.5, 0, 0]], "relaxed_in": "r²SCAN+rVV10", "starting_structure": "a calculated one from the Alexandria database"}, "values": {"mean_charges_e": {"Na": 0.87, "O": -1.62, "Br": -0.87, "Cl": -0.89}, "mean_basin_volumes_Å3": {"Na": 9.4, "O": 23.1, "Br": 42.3, "Cl": 37.0}}, "ground_state": {"method": "r²SCAN+rVV10", "program": "our DFT code", "energy_above_hull_meV_per_atom": 40, "magnetic_order": "none"}, "notes_on_the_results": {"notes": ["The basins leave out 8% of the cell, where the density is under 0.001 electrons per bohr³."]}, "run_times": {"this_property": ["Our DFT code, r²SCAN+rVV10 single point with Bader charges (15 atoms, 5×5×5 k-mesh): 42 s on 4 vCPUs (Intel Xeon)."]}}